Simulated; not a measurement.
{"series": "Core levels after adsorption of BCl3 on bare HfO₂", "what_changes": "its form and face", "about": "These values are gathered from the members' own records, and the series may have further members that aren't given here. A pair of members is compared in the methods that have both. The methods disagree on it if two put it in opposite orders, each by more than any stated margin, and it's otherwise too close to tell if one is within that margin. Signs are counted likewise. A percentage is null where the mean size is within the margin. Agreement between methods doesn't show that they're right.", "quantities": [{"quantity": "B 1s binding energy from the clean face's vacuum level, in eV", "methods_and_checks": ["Plane-wave PAW DFT in VASP 6.6.1, as the difference of total energies with and without a core hole, corrected on a surface for the hole's periodic images. Each functional takes the same structure, which r²SCAN+rVV10 in our DFT code relaxed, mostly from a learned potential's proposal. Each element's binding energies are tied to one measured line, so the functionals' agreement on their size shows little, and it's their changes between members that test them. The runs have a frozen core, and on our test molecules r²SCAN's 2p shifts of Al, Si, P and S were on average 6 to 7% larger than all-electron PySCF's, by up to 0.6 eV, and some metals' were off by as large a share or more. A small shift whose initial- and final-state parts nearly cancel can be off by a larger one. A member with unlike atoms of an element gives the sort that its note names. Unless the quantity names an element, that atom can be of another element from one member to the next, as the one that binds comes first. Outside metals each face has its own zero, its vacuum level, so a change of binding energy between faces includes that of their potentials, and spectra wouldn't show it as it stands. Members can differ in their site and coverage, and their own records have the known errors."], "members": [{"member": "bare monoclinic HfO₂(-111)", "note": "1s of B in BCl3, bonded to 3 Cl, and to O of the surface; its sort is unchecked against measurements", "r²SCAN": 197.89, "HSE06": 197.87, "PBEsol": 197.89}, {"member": "bare monoclinic HfO₂(001)", "note": "1s of B in BCl3, bonded to 3 Cl, and to O of the surface; its sort is unchecked against measurements", "r²SCAN": 198.66, "HSE06": 198.66, "PBEsol": 198.62}], "agreement": {"margin": 0.1, "all methods": {"on_each_member's_sign": {"agree": 2, "disagree": 0}, "on_each_pair's_order": {"agree": 1, "disagree": 0}}, "HSE06 against r²SCAN": {"on_each_member's_sign": {"agree": 2, "disagree": 0}, "on_each_pair's_order": {"agree": 1, "disagree": 0}, "mean_difference": -0.01, "mean_absolute_difference_as_percent_of_the_mean_size": 0.0, "mean_absolute_difference_in_changes_between_members_as_percent_of_their_mean_size": 2.6}, "PBEsol against r²SCAN": {"on_each_member's_sign": {"agree": 2, "disagree": 0}, "on_each_pair's_order": {"agree": 1, "disagree": 0}, "mean_difference": -0.02, "mean_absolute_difference_as_percent_of_the_mean_size": 0.0, "mean_absolute_difference_in_changes_between_members_as_percent_of_their_mean_size": 5.2}}}, {"quantity": "shift from free BCl3's B bonded to 3 Cl, in eV", "methods_and_checks": ["Plane-wave PAW DFT in VASP 6.6.1, as the difference of total energies with and without a core hole, corrected on a surface for the hole's periodic images. Each functional takes the same structure, which r²SCAN+rVV10 in our DFT code relaxed, mostly from a learned potential's proposal. Each element's binding energies are tied to one measured line, so the functionals' agreement on their size shows little, and it's their changes between members that test them. The runs have a frozen core, and on our test molecules r²SCAN's 2p shifts of Al, Si, P and S were on average 6 to 7% larger than all-electron PySCF's, by up to 0.6 eV, and some metals' were off by as large a share or more. A small shift whose initial- and final-state parts nearly cancel can be off by a larger one. A member with unlike atoms of an element gives the sort that its note names. Unless the quantity names an element, that atom can be of another element from one member to the next, as the one that binds comes first. Outside metals each face has its own zero, its vacuum level, so a change of binding energy between faces includes that of their potentials, and spectra wouldn't show it as it stands. Members can differ in their site and coverage, and their own records have the known errors."], "members": [{"member": "bare monoclinic HfO₂(-111)", "note": "1s of B in BCl3, bonded to 3 Cl, and to O of the surface; counted from free BCl3's B bonded to 3 Cl; its sort is unchecked against measurements", "r²SCAN": -2.09, "HSE06": -2.11, "PBEsol": -2.09}, {"member": "bare monoclinic HfO₂(001)", "note": "1s of B in BCl3, bonded to 3 Cl, and to O of the surface; counted from free BCl3's B bonded to 3 Cl; its sort is unchecked against measurements", "r²SCAN": -1.32, "HSE06": -1.32, "PBEsol": -1.36}], "agreement": {"margin": 0.1, "all methods": {"on_each_member's_sign": {"agree": 2, "disagree": 0}, "on_each_pair's_order": {"agree": 1, "disagree": 0}}, "HSE06 against r²SCAN": {"on_each_member's_sign": {"agree": 2, "disagree": 0}, "on_each_pair's_order": {"agree": 1, "disagree": 0}, "mean_difference": -0.01, "mean_absolute_difference_as_percent_of_the_mean_size": 0.6, "mean_absolute_difference_in_changes_between_members_as_percent_of_their_mean_size": 2.6}, "PBEsol against r²SCAN": {"on_each_member's_sign": {"agree": 2, "disagree": 0}, "on_each_pair's_order": {"agree": 1, "disagree": 0}, "mean_difference": -0.02, "mean_absolute_difference_as_percent_of_the_mean_size": 1.2, "mean_absolute_difference_in_changes_between_members_as_percent_of_their_mean_size": 5.2}}}, {"quantity": "Cl 2p3/2 binding energy from the clean face's vacuum level, in eV", "methods_and_checks": ["Plane-wave PAW DFT in VASP 6.6.1, as the difference of total energies with and without a core hole, corrected on a surface for the hole's periodic images. Each functional takes the same structure, which r²SCAN+rVV10 in our DFT code relaxed, mostly from a learned potential's proposal. Each element's binding energies are tied to one measured line, so the functionals' agreement on their size shows little, and it's their changes between members that test them. The runs have a frozen core, and on our test molecules r²SCAN's 2p shifts of Al, Si, P and S were on average 6 to 7% larger than all-electron PySCF's, by up to 0.6 eV, and some metals' were off by as large a share or more. A small shift whose initial- and final-state parts nearly cancel can be off by a larger one. A member with unlike atoms of an element gives the sort that its note names. Unless the quantity names an element, that atom can be of another element from one member to the next, as the one that binds comes first. Outside metals each face has its own zero, its vacuum level, so a change of binding energy between faces includes that of their potentials, and spectra wouldn't show it as it stands. Members can differ in their site and coverage, and their own records have the known errors."], "members": [{"member": "bare monoclinic HfO₂(-111)", "note": "2p3/2 of Cl in BCl3, bonded to B, and to Hf of the surface; its sort is unchecked against measurements", "r²SCAN": 204.19, "HSE06": 204.2, "PBEsol": 204.21}, {"member": "bare monoclinic HfO₂(001)", "note": "2p3/2 of Cl in BCl3, bonded to B, and to 2 Hf of the surface; its sort is unchecked against measurements", "r²SCAN": 205.21, "HSE06": 205.23, "PBEsol": 205.21}], "agreement": {"margin": 0.1, "all methods": {"on_each_member's_sign": {"agree": 2, "disagree": 0}, "on_each_pair's_order": {"agree": 1, "disagree": 0}}, "HSE06 against r²SCAN": {"on_each_member's_sign": {"agree": 2, "disagree": 0}, "on_each_pair's_order": {"agree": 1, "disagree": 0}, "mean_difference": 0.015, "mean_absolute_difference_as_percent_of_the_mean_size": 0.0, "mean_absolute_difference_in_changes_between_members_as_percent_of_their_mean_size": 1.0}, "PBEsol against r²SCAN": {"on_each_member's_sign": {"agree": 2, "disagree": 0}, "on_each_pair's_order": {"agree": 1, "disagree": 0}, "mean_difference": 0.01, "mean_absolute_difference_as_percent_of_the_mean_size": 0.0, "mean_absolute_difference_in_changes_between_members_as_percent_of_their_mean_size": 2.0}}}, {"quantity": "shift from free BCl3's Cl bonded to B, in eV", "methods_and_checks": ["Plane-wave PAW DFT in VASP 6.6.1, as the difference of total energies with and without a core hole, corrected on a surface for the hole's periodic images. Each functional takes the same structure, which r²SCAN+rVV10 in our DFT code relaxed, mostly from a learned potential's proposal. Each element's binding energies are tied to one measured line, so the functionals' agreement on their size shows little, and it's their changes between members that test them. The runs have a frozen core, and on our test molecules r²SCAN's 2p shifts of Al, Si, P and S were on average 6 to 7% larger than all-electron PySCF's, by up to 0.6 eV, and some metals' were off by as large a share or more. A small shift whose initial- and final-state parts nearly cancel can be off by a larger one. A member with unlike atoms of an element gives the sort that its note names. Unless the quantity names an element, that atom can be of another element from one member to the next, as the one that binds comes first. Outside metals each face has its own zero, its vacuum level, so a change of binding energy between faces includes that of their potentials, and spectra wouldn't show it as it stands. Members can differ in their site and coverage, and their own records have the known errors."], "members": [{"member": "bare monoclinic HfO₂(-111)", "note": "2p3/2 of Cl in BCl3, bonded to B, and to Hf of the surface; counted from free BCl3's Cl bonded to B; its sort is unchecked against measurements", "r²SCAN": -2.69, "HSE06": -2.7, "PBEsol": -2.65}, {"member": "bare monoclinic HfO₂(001)", "note": "2p3/2 of Cl in BCl3, bonded to B, and to 2 Hf of the surface; counted from free BCl3's Cl bonded to B; its sort is unchecked against measurements", "r²SCAN": -1.67, "HSE06": -1.66, "PBEsol": -1.65}], "agreement": {"margin": 0.1, "all methods": {"on_each_member's_sign": {"agree": 2, "disagree": 0}, "on_each_pair's_order": {"agree": 1, "disagree": 0}}, "HSE06 against r²SCAN": {"on_each_member's_sign": {"agree": 2, "disagree": 0}, "on_each_pair's_order": {"agree": 1, "disagree": 0}, "mean_difference": 0.0, "mean_absolute_difference_as_percent_of_the_mean_size": 0.5, "mean_absolute_difference_in_changes_between_members_as_percent_of_their_mean_size": 2.0}, "PBEsol against r²SCAN": {"on_each_member's_sign": {"agree": 2, "disagree": 0}, "on_each_pair's_order": {"agree": 1, "disagree": 0}, "mean_difference": 0.03, "mean_absolute_difference_as_percent_of_the_mean_size": 1.4, "mean_absolute_difference_in_changes_between_members_as_percent_of_their_mean_size": 2.0}}}, {"quantity": "shift from the substrate's own line, of a surface atom that the species has changed, in eV", "methods_and_checks": ["Plane-wave PAW DFT in VASP 6.6.1, as the difference of total energies with and without a core hole, corrected on a surface for the hole's periodic images. Each functional takes the same structure, which r²SCAN+rVV10 in our DFT code relaxed, mostly from a learned potential's proposal. Each element's binding energies are tied to one measured line, so the functionals' agreement on their size shows little, and it's their changes between members that test them. The runs have a frozen core, and on our test molecules r²SCAN's 2p shifts of Al, Si, P and S were on average 6 to 7% larger than all-electron PySCF's, by up to 0.6 eV, and some metals' were off by as large a share or more. A small shift whose initial- and final-state parts nearly cancel can be off by a larger one. A member with unlike atoms of an element gives the sort that its note names. Unless the quantity names an element, that atom can be of another element from one member to the next, as the one that binds comes first. Outside metals each face has its own zero, its vacuum level, so a change of binding energy between faces includes that of their potentials, and spectra wouldn't show it as it stands. Members can differ in their site and coverage, and their own records have the known errors."], "members": [{"member": "bare monoclinic HfO₂(-111)", "note": "4f7/2 of surface Hf bonded to 6 O, and to Cl of the species; its sort is unchecked against measurements", "r²SCAN": 0.13, "HSE06": 0.15, "PBEsol": 0.1}, {"member": "bare monoclinic HfO₂(001)", "note": "4f7/2 of surface Hf bonded to 4 O, and to 2 Cl of the species; its sort is unchecked against measurements", "r²SCAN": 0.32, "HSE06": 0.33, "PBEsol": 0.31}], "agreement": {"margin": 0.1, "all methods": {"on_each_member's_sign": {"agree": 1, "disagree": 0, "too_close_to_tell": 1}, "on_each_pair's_order": {"agree": 1, "disagree": 0}}, "HSE06 against r²SCAN": {"on_each_member's_sign": {"agree": 2, "disagree": 0}, "on_each_pair's_order": {"agree": 1, "disagree": 0}, "mean_difference": 0.015, "mean_absolute_difference_as_percent_of_the_mean_size": 6.7, "mean_absolute_difference_in_changes_between_members_as_percent_of_their_mean_size": 5.3}, "PBEsol against r²SCAN": {"on_each_member's_sign": {"agree": 1, "disagree": 0, "too_close_to_tell": 1}, "on_each_pair's_order": {"agree": 1, "disagree": 0}, "mean_difference": -0.02, "mean_absolute_difference_as_percent_of_the_mean_size": 8.9, "mean_absolute_difference_in_changes_between_members_as_percent_of_their_mean_size": 10.5}}}]}